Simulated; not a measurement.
{"property": "adsorption energy", "adsorbate": "BMe3", "adsorbate_name": "trimethylborane", "adsorbate_formula": "C3H9B", "surface": "amorphous SiO₂ with 4.1 OH per nm²", "series": ["Adsorption of compounds of B on amorphous SiO₂ with 4.1 OH per nm², changing the ligands", "Adsorption of the compounds MMe3 on amorphous SiO₂ with 4.1 OH per nm², changing the central atom M", "Adsorption of BMe3 on hydroxylated amorphous oxides, changing the oxide", "Adsorption of BMe3 on hydroxylated SiO₂, changing its form and face", "Adsorption of BMe3 on the metals, nitrides and oxides that meet in selective deposition, changing the surface"], "definition": "The energy of the slab with one adsorbate, less those of the relaxed clean slab and the free adsorbate, so that a negative one means binding. It has no zero-point, thermal or spin–orbit term.", "method": "Plane-wave PAW DFT in our DFT code, with a dipole correction and Gaussian smearing of 0.01 eV, extrapolated to none. r²SCAN+rVV10 relaxed the slabs at a cutoff of 570 eV with the Γ point. rev-vdW-DF2, RPBE-D3, HSE06-D3 and ωB97M-V are self-consistent single points on those structures, at 510 eV (570 for ωB97M-V). D3 is the dftd3 library's, with zero damping for RPBE and Becke–Johnson damping for HSE06. VASP 6.6.1 repeated the main single points at 600 eV, from two starts of the spins and with a free moment. The free adsorbate is in a box, at Γ, relaxed from a conformer that the learned potential OrbMol chose. Our DFT code's cutoffs are the middle of a smooth edge, and its single points have its search for lower electronic states. The slab's runs have no spin, and that with the adsorbate was tested for a magnetic state.", "slab": "The slab was cut from a glass that the learned potential PET-MAD-S 1.6 quenched from the melt, and that r²SCAN+rVV10 relaxed to zero stress. Its lower part is held, and the cut bonds there are capped with H or OH. That potential chose which silanols to condense, and annealed the top, and r²SCAN+rVV10 then chose among several forms. Its cell has 60 O, 29 Si and 12 H, and one adsorbate on one side, which is 0.69 per nm².", "search": "The learned potential PET-MAD with D3 and another learned potential proposed poses from 240 starts and 48 further moves. DFT took a few steps in 10 trials, and went on to relax 4. The search was for the whole molecule, and didn't look for its reactions, whose products may lie much lower. Starts were put in contact, so a barrier may lie between the gas and a structure here.", "known_errors": "Against 14 measured energies of small molecules on hydroxylated silica, r²SCAN+rVV10 failed our check. It missed them by 0.51 eV on average (95% of their mean), mostly binding too strongly, and changes between like cases by 0.30 eV (326%). The other methods' errors in the energies were 83% in rev-vdW-DF2, 78% in RPBE-D3, 101% in HSE06-D3 and 93% in ωB97M-V. All but one of those cases set a powder against the best site of a small patch of glass, which has deep hollows and strained Si. They leave out additions across a Si–O bond, by a rule made after the first results. On quartz, the one crystal, r²SCAN+rVV10's error was 5%. None of those adsorbates had B. In 76 adsorptions of molecules on silicon and, less often, its oxide and nitride, mostly weak ones, the mean differences from our values corrected to CCSD(T) were 8% (0.05 eV) for r²SCAN+rVV10, 10% for rev-vdW-DF2, 12% for ωB97M-V, 15% for RPBE-D3 and 17% for HSE06-D3. In 70 random cases, two searches that were at least as thorough as this one differed by over 0.05 eV in five (by up to 1.2 eV, or about 50%), and in a sixth only one of them found a minimum with the molecule whole. So a lower structure is missed in a few per cent or more. In 25 cases, 1.3 to 2 times the area moved the energy by 0.02 eV on average (1%), and 0.19 at most. In 27 cases on nine crystalline faces, a slab half as thick again moved it by 0.01 eV on average (1%) and 0.08 at most, but on rutile TiO₂(110) the thickness moved it by up to 0.3 eV (12%). ", "notes": ["This is one patch of 1.5 nm² of one glass, whose sites differ from each other and from other patches'. It has strained small rings, and hollows about 5 Å deep.", "The energies here count from a higher, metastable form."], "adsorption_energy_eV": {"r²SCAN+rVV10": -0.59, "rev-vdW-DF2": -0.52, "RPBE-D3": -0.53, "HSE06-D3": -0.63, "ωB97M-V": -0.63, "r²SCAN+rVV10 in VASP": -0.6}, "agreement": "The 5 functionals agree on the sign. They span 0.11 eV, or 19% of r²SCAN+rVV10's value.", "log10_of_the_desorption_rate_per_s": {"about": "Only an estimate, which takes the binding energy for the barrier. Its prefactor of 1e16 per second is assumed, and could be off by two or three powers of ten. Each 0.1 eV of error in the energy is about another, and r²SCAN+rVV10 mostly binds too strongly, so the true rate is probably higher, and may lie outside the range. A reaction may come first.", "150 °C": {"r²SCAN+rVV10": 9, "range_over_the_functionals": [8, 10]}, "300 °C": {"r²SCAN+rVV10": 11, "range_over_the_functionals": [10, 11]}}, "in_r²SCAN+rVV10": {"geometry": {"about": "A bond here is a distance within 0.4 Å of the sum of two covalent radii, or 0.3 Å with H.", "binding": "No atom of it is within bonding distance of the surface, and it has no ordinary hydrogen bond.", "pair_that_comes_nearest_to_a_bond_ang": {"adsorbate H to surface H": 1.85}, "height_of_its_lowest_C_over_the_outermost_O_ang": -1.44, "largest_move_in_the_slab_but_for_H_ang": {"O": 0.09}, "shortest_distance_to_its_periodic_images_ang": 7.94}, "parts_of_the_energy_eV": {"straining_the_slab": 0.02, "straining_the_adsorbate": 0.02, "joining_the_two_in_those_shapes": -0.63}, "rVV10's_term_within_the_whole_eV": -0.38, "bader_charges_e": {"net_on_the_adsorbate's_atoms": 0.03}, "dipole_of_the_free_adsorbate_debye": 0.04, "shift_of_the_vacuum_level_on_adsorption_eV": -0.06, "structure": {"about": "In Å, from the slab's nearest atom, with z along the outward normal.", "cell_ang": [[12.048, 0.0, 0.0], [-0.184, 12.041, 0.0], [0.0, 0.0, 32.0]], "adsorbate": ["B 3.60 -0.85 -0.95", "C 2.31 -0.42 -0.14", "H 2.53 -0.59 0.92", "H 1.46 -1.06 -0.39", "H 2.06 0.64 -0.23", "C 4.68 0.19 -1.39", "H 4.70 1.12 -0.81", "H 5.68 -0.24 -1.44", "H 4.44 0.48 -2.42", "C 3.81 -2.37 -1.22", "H 4.45 -2.74 -0.41", "H 4.37 -2.58 -2.13", "H 2.90 -2.98 -1.21"], "nearest_atoms_of_the_slab": ["H 0.00 0.00 0.00", "O 6.45 -4.22 -1.15", "H 7.70 -1.21 -0.06", "O 4.28 2.12 -4.55", "O 2.12 2.27 -2.42", "O -0.81 0.46 -0.25", "O 7.29 -2.17 -2.60", "O 2.09 -3.00 -3.93", "O 0.30 2.87 -0.71", "O 3.10 -5.33 -2.87", "O 7.26 2.49 -0.76", "O 1.85 -0.34 -3.48", "O 7.45 -2.15 0.06", "O 8.52 0.20 -0.51", "Si -0.71 1.72 -1.28", "O 8.09 1.13 -2.96", "Si 8.39 1.55 -1.40", "Si 7.57 -3.07 -1.24", "Si 1.33 1.21 -3.38", "Si 2.16 -4.63 -3.99", "Si 1.33 3.55 -1.77", "H 7.18 3.43 -0.99", "O -0.18 1.23 -2.76", "O -0.56 -3.97 -0.41", "Si 5.11 3.49 -4.22", "O 6.56 3.08 -3.64", "O 4.92 -6.27 -1.20", "Si 6.31 -5.70 -1.75"]}}, "orbital_levels_from_the_vacuum_eV": {"about": "A thin slab's edges differ from a thick crystal's, and may be those of either face. An empty level within 1.2 eV of the vacuum is left out.", "r²SCAN+rVV10": {"clean_slab_over_the_whole_zone": {"highest_filled": -8.15, "lowest_empty": -1.94}, "free_adsorbate": {"highest_filled": -7.38}, "with_the_adsorbate_on_the_mesh": {"highest_filled": -7.45, "lowest_empty": -1.84, "shares_of_those_on_the_adsorbate": [0.96, 0.05]}}, "HSE06": {"clean_slab_over_the_whole_zone": {"highest_filled": -9.09, "lowest_empty": -1.75}, "free_adsorbate": {"highest_filled": -8.11}, "with_the_adsorbate_on_the_mesh": {"highest_filled": -8.13, "lowest_empty": -1.62, "shares_of_those_on_the_adsorbate": [0.97, 0.05]}}}, "runs_below": "They are those on the slab with its adsorbate, and any that ran out of memory. The references' had like inputs, and are left out with their warnings. The first steps were stopped after six on purpose, which our DFT code can call a failure.", "run_times": ["relaxations with a learned potential, and not DFT (114 atoms): 56 s on one shared H100.", "search for poses with the learned potential PET-MAD-S 1.6.0 and D3 (114 atoms): 1,284 s on 16 vCPUs (Intel Xeon).", "r²SCAN+rVV10 first steps from several poses in our DFT code, 3 runs (114 atoms): 130 to 535 s each on 8 vCPUs (AMD EPYC).", "r²SCAN+rVV10 relaxation in our DFT code, 4 runs (114 atoms): 27 to 154 s each on 8 vCPUs (AMD EPYC, Intel Xeon).", "r²SCAN+rVV10 single point in our DFT code, 2 runs (114 atoms): 91 to 218 s each on 8 vCPUs (AMD EPYC).", "rev-vdW-DF2 and RPBE single points in our DFT code (114 atoms): 30 s on 8 vCPUs (AMD EPYC).", "HSE06 single point in our DFT code (114 atoms): 11 s on one H200.", "ωB97M-V single point in our DFT code (114 atoms): 18 s on one H200."]}